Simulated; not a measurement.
{"title": "Selective deposition: binding and first reactions of BuSH [butanethiol] on β-Si₃N₄(0001) with 6.0 OH and 6.0 NH per nm²", "notation": "A star marks what is bound to the surface.", "series": [{"series": "Selective deposition: BuSH [butanethiol] on each surface", "what_changes": "the surface"}, {"series": "Selective deposition: each inhibitor on β-Si₃N₄(0001) with 6.0 OH and 6.0 NH per nm²", "what_changes": "the inhibitor"}], "method": {"slab": "The slab was cut from the bulk crystal, with five atomic planes. Its lowest layers are held at the bulk's places, and their cut bonds are capped with H. Its top was annealed with the learned potential PET-MAD-S 1.6, and r²SCAN+rVV10 then chose among several forms. For this record DFT relaxed all but the 60 held atoms of the slab's 150 (Si₄₅N₆₀H₃₆O₉), in a periodic cell of 13.16 by 13.16 Å at 120° (1.50 nm²) that is 30 Å high.", "dft": "Plane-wave PAW DFT, with a cutoff of 540 eV (around which the plane waves fade out), the Γ point alone, Gaussian smearing of 0.01 eV and a dipole correction. Each gas is one molecule in a box, at the same cutoff. Structures were converged on r²SCAN+rVV10's own forces, to 0.03 eV/Å unless a doubt says otherwise, by our optimiser, in which a learned potential only chooses the next point. Each energy is then a single point with a search for lower electronic states, magnetic ones included. The values in HSE06-D3(BJ), optB88-vdW, rev-vdW-DF2 and ωB97M-V are such single points on r²SCAN+rVV10's structures, and not those methods' own minima or saddles.", "search_for_poses": "Poses of the whole molecule were proposed by the learned potential PET-MAD-S 1.6.0 and another learned potential, from 240 starts and by brief heating. DFT relaxed 7 of the lowest. The bound state is the lowest that stayed whole, of those and of the reactions' own starts, and a lower one may exist.", "search_for_reactions": "The sorts of reaction were chosen by rule, from the molecule's groups and the face's sites. Each was searched with the potential PET-MAD (PET-MAD-S 1.6, learned from r²SCAN without spin), with D3(BJ) added, from many docked starts at a few sites of each kind and from the lowest poses, by climbing from half-made bonds and by driving them. A second search with a learned potential proposed further paths. DFT followed the likeliest paths of the likeliest sorts, going by their tops and by how firmly their products are held. A product is its own path's, and a lower one may lie at another site. A saddle has a negative curvature in DFT, and was followed down on both sides. No barrier was searched for between the gas, the bound state and a path's own start. A lower path, or another reaction altogether, may exist.", "warnings": "The optimiser's points go through the program's interface for dynamics, which can warn of a trajectory's energy whenever the search jumps to an unrelated structure. A real change of electronic state at a given structure shows against its single point, and is then listed as a doubt.", "states": "All of these are r²SCAN+rVV10's, unless a key names another method. An atom's number is its place in the cell, and a bonded neighbour is any atom within about 1.3 times the sum of the covalent radii, which at a saddle can be a mere contact. Energies count from the surface before the step, with any arriving gas far away. An imaginary wavenumber is from DFT's curvature along a direction that the optimiser's model gave, so its size is a lower limit. A slab's gap and edges are those of the whole thin slab at its k-points, surface states and underside included, so they aren't the material's own. Where a molecule has no bound empty level, its LUMO is a state of its box. The dipole is the whole cell's, and is positive where its positive end is on top. Lists of vibrations hold the other atoms still, and so can give a smaller imaginary one. Positions are those of the molecule and the atoms that hold it, with the vacuum along +z."}, "known_errors": ["This method's transition states missed our check against measurements: r²SCAN+rVV10 put 18 of 19, mostly of small molecules on silicon and metals, lower against the gas than experiments do, and was off by 0.38 eV on average (76% of their mean size, or 3.7 decades in a rate at 250 °C), and rev-vdW-DF2 by 0.30 eV (59%). A second check judged r²SCAN+rVV10's mean errors by pass marks that we fixed beforehand. Its measurements are mostly of small molecules, and its desorptions mostly of weakly bound ones, near 200 K. The 55 free-energy barriers to desorption from metals were 22% off, mostly too high, which passes, but is no better than guessing one value for all (rev-vdW-DF2 was 30% off, mostly too low, and misses). Without Au and Ag r²SCAN+rVV10's error is 32%, which would miss. The 31 on bare oxides and graphite were 18% off, which passes (rev-vdW-DF2 was 29% off, and misses). The 20 prefactors of desorption were 1.5 decades off, mostly too high, which only just passes, but is no better than guessing one value for all. The 16 free-energy barriers to a first reaction on metals were 26% off, mostly too low, which misses (rev-vdW-DF2 was 26% off, mostly too low, and misses). The 14 free-energy barriers to a layer's decomposition on metals were 51% off, mostly too high, which misses, and is no better than guessing one value for all (rev-vdW-DF2 was 50% off, and misses). The worst was four times too high, in a perfect layer that left its fragments no free site, and 3 more layers gave no value. The 10 chances that a precursor reacts at a collision were 4.2 decades off, too high in 8, which misses, and is no better than guessing one value for all (rev-vdW-DF2 was 4.0 decades off, too high in 8, and misses). About half of those references are our estimates from the dose that saturates a face, whereas the calculation is for its best site. The 12 chances that H₂ or CH₄ reacts at a collision with a metal were 1.6 decades off, too high in 12, which passes (rev-vdW-DF2 was 1.0 decades off, too high in 10, and passes). The 43 full layers' densities were 27% off, which misses. On metals the outcome was right for 42 of 43 molecules that react on heating, and 18 of 27 that leave whole, which misses. Another 5 of its slowest cases hadn't ended. No rate was checked for a precursor of Mo, Ru or Hf, on a native oxide, or for any precursor on a layer.", "In r²SCAN+rVV10, 39 bound states moved by 0.02 eV on average (1% of the binding), and by 0.2 eV at most. The tops of 34 fastest reactions moved by 0.11 eV (11% of the barrier): four were lower by 0.1 to 0.5 eV, and three were higher, the worst by 0.8 and 1.2 eV. Once a slower reaction's top fell by 0.5 eV, which made it the fastest. Both searches share their potentials and their rules for sites, so they can miss the same path.", "Outside the rates, energies are electronic ones, extrapolated to no smearing, with no zero-point, thermal or entropy terms and no spin–orbit coupling. They hold for this slab and coverage, and the slab's size wasn't varied for this case.", "The face is one ideal slab, without steps, defects or impurities other than any that its description names, and it carries one such molecule in each cell.", "These are calculated steps on ideal slabs, and no forecast of whether or where a film grows, even where the methods agree. A rule that we built on such steps called 22 of 50 published cases of selective deposition rightly (44%), where always saying “no selectivity” gets 25.", "The hydroxylated Si₃N₄ slab isn't in its lowest form. The values here count from the slab as it was prepared, unless they say otherwise."], "binding": {"value": {"quantity": "adsorption energy, which is negative where it binds. With its sign turned it's the barrier to desorption, if none lies in the way of adsorption", "eV": {"r²SCAN+rVV10": -0.62, "HSE06-D3(BJ)": -0.64, "optB88-vdW": -0.71, "rev-vdW-DF2": -0.54, "ωB97M-V": -0.65}, "agreement": "The slab's 5 methods with dispersion agree on the sign, and span 0.17 eV, or 27% of r²SCAN+rVV10's value."}, "relaxed_poses_above_the_lowest_in_r²SCAN+rVV10_eV": "0.00, 0.00, 0.01, 0.02, 0.05, 0.05, 0.07. These are the relaxations' own energies, before any search for a lower magnetic state.", "held_by": "1 hydrogen bond between its S and the face's H", "shortest_distances_Å": {"its S to the face's H": 2.36}, "states": {"the surface alone": {"bonded_neighbours_Å": {"H124": "N100 1.02", "H149": "O146 0.97"}, "bader_charges_e": {"H124": 0.42, "H149": 0.61}, "gap_eV": {"r²SCAN+rVV10": 4.69, "HSE06-D3(BJ)": 5.07}, "band_edges_from_the_vacuum_eV": {"r²SCAN+rVV10": {"highest_filled": -6.61, "lowest_empty": -1.92}, "HSE06-D3(BJ)": {"highest_filled": -7.25, "lowest_empty": -2.17}}, "dipole_e_Å": -1.2}, "the free molecule": {"bonded_neighbours_Å": {"S155": "H165 1.34, C154 1.82"}, "bader_charges_e": {"S155": 0.0}, "homo_lumo_gap_eV": {"r²SCAN+rVV10": 5.37, "HSE06-D3(BJ)": 5.76}}, "the bound molecule": {"bonded_neighbours_Å": {"H124": "N100 1.02", "H149": "O146 0.97", "S155": "H165 1.34, C154 1.82"}, "bader_charges_e": {"H124": 0.41, "H149": 0.62, "S155": -0.03, "sum over the atoms from the gas": 0.05}, "gap_eV": {"r²SCAN+rVV10": 4.68, "HSE06-D3(BJ)": 5.04}, "dipole_e_Å": -1.0}}, "vibrations": {"method": "r²SCAN+rVV10, harmonic, with imaginary wavenumbers written as negative", "moving_atoms": "C4H10S", "zero_point_energy_less_the_reactants_eV": 0.03, "wavenumbers_per_cm": [3102, 3088, 3079, 3056, 3034, 3023, 3017, 3009, 3006, 2670, 1500, 1491, 1486, 1470, 1451, 1401, 1377, 1330, 1325, 1304, 1248, 1228, 1132, 1106, 1065, 1025, 950, 907, 846, 762, 734, 697, 420, 398, 332, 252, 177, 167, 130, 91, 76, 68, 50, 32, 18]}, "positions_Å": "N100 4.58 2.48 12.94; H124 4.34 1.89 13.73; O146 6.79 1.20 14.35; H149 6.21 1.88 14.73; C151 1.30 -1.73 17.75; C152 2.60 -1.38 17.03; C153 2.99 0.08 17.20; C154 4.25 0.43 16.43; S155 4.69 2.20 16.50; H156 1.38 -1.54 18.82; H157 0.47 -1.13 17.36; H158 1.04 -2.78 17.61; H159 2.49 -1.62 15.96; H160 3.41 -2.03 17.39; H161 2.17 0.72 16.85; H162 3.13 0.31 18.26; H163 4.16 0.13 15.38; H164 5.12 -0.09 16.84; H165 3.54 2.66 15.98"}, "reactions": [{"sort": "condensation of its S–H with the face's O–H group", "equation": "OH* + BuSH → SBu* + H₂O", "reacting_bonds": {"where_the_path's_search_began": "in place of an OH bonded to one Si", "bonds_to_form": ["H165–O133", "Si85–S155"], "bonds_to_break": ["S155–H165", "Si85–O133"]}, "outcome": "Two saddles were found on the path. The product has a lower form, which a learned potential found and DFT relaxed, and the way to it wasn't calculated.", "clusters": "A value “on a cluster” is the slab's in ωB97M-V, plus the named method's less ωB97M-V's on C4H17N3OSSi, which is cut from each structure around the reacting atoms, with H on its 5 cut bonds. A gas is its own cluster. Those runs are the DFT code's, all-electron and scalar-relativistic, with the functionals in x2c-TZVPPall with added diffuse functions, and with no counterpoise correction. CCSD(T) is on restricted Hartree–Fock orbitals, with a frozen core and frozen natural orbitals, in x2c-TZVPPall, and MP2 adds the step to x2c-QZVPPall with diffuse functions, without extrapolating. Whatever the cluster leaves out, such as most of a molecule's binding by dispersion, stays the hybrid's. As a test of the cut, the change from r²SCAN+rVV10 to ωB97M-V in the barrier differs by 0.06 eV between cluster and slab, or 2% of that value.", "values": [{"quantity": "barrier, from the bound molecule to the highest saddle", "eV": {"r²SCAN+rVV10": 2.43, "HSE06-D3(BJ)": 2.42, "optB88-vdW": 2.41, "rev-vdW-DF2": 2.31, "ωB97M-V": 2.63}, "agreement": "The slab's 5 methods with dispersion span 0.32 eV, or 13% of r²SCAN+rVV10's value."}, {"quantity": "energy of the highest saddle, from the reactants apart", "eV": {"r²SCAN+rVV10": 1.81, "CCSD(T) on a cluster": 2.07, "HSE06-D3(BJ)": 1.77, "optB88-vdW": 1.7, "rev-vdW-DF2": 1.77, "ωB97M-V": 1.98}, "agreement": "The slab's 5 methods with dispersion agree on the sign, and span 0.28 eV, or 15% of r²SCAN+rVV10's value."}, {"quantity": "reaction energy with all the products on the surface, from the reactants apart", "eV": {"r²SCAN+rVV10": 0.31, "CCSD(T) on a cluster": 0.32, "HSE06-D3(BJ)": 0.17, "optB88-vdW": 0.18, "rev-vdW-DF2": 0.32, "ωB97M-V": 0.3}, "agreement": "The slab's 5 methods with dispersion agree on the sign, and span 0.15 eV, or 48% of r²SCAN+rVV10's value."}, {"quantity": "reaction energy with the by-product in the gas, from the reactants apart", "eV": {"r²SCAN+rVV10": 0.8, "CCSD(T) on a cluster": 0.74, "HSE06-D3(BJ)": 0.6, "optB88-vdW": 0.66, "rev-vdW-DF2": 0.76, "ωB97M-V": 0.73}, "agreement": "The slab's 5 methods with dispersion agree on the sign, and span 0.20 eV, or 25% of r²SCAN+rVV10's value."}, {"quantity": "the same, with the product in its settled form", "eV": {"r²SCAN+rVV10": 0.4, "HSE06-D3(BJ)": 0.19, "optB88-vdW": 0.26, "rev-vdW-DF2": 0.33, "ωB97M-V": 0.34}, "agreement": "The slab's 5 methods with dispersion agree on the sign, and span 0.21 eV, or 53% of r²SCAN+rVV10's value."}, {"quantity": "desorption energy of the by-product, which includes the surface's relaxation afterwards, with no barrier searched for", "eV": {"r²SCAN+rVV10": 0.49, "CCSD(T) on a cluster": 0.42, "HSE06-D3(BJ)": 0.43, "optB88-vdW": 0.48, "rev-vdW-DF2": 0.44, "ωB97M-V": 0.43}, "agreement": "The slab's 5 methods with dispersion agree on the sign, and span 0.06 eV, or 12% of r²SCAN+rVV10's value."}], "states": [{"state": "the path's start", "is": "a minimum", "energy_eV": -0.58, "lengths_Å": {"H165–O133": 2.37, "Si85–S155": 4.68, "S155–H165": 1.35, "Si85–O133": 1.63}, "bonded_neighbours_Å": {"Si85": "O133 1.63, N94 1.72, N99 1.72, N79 1.74", "O133": "H136 0.97, Si85 1.63", "S155": "H165 1.35, C154 1.83", "H165": "S155 1.35"}, "bader_charges_e": {"Si85": 3.25, "O133": -1.47, "S155": -0.04, "H165": 0.01, "sum over the atoms from the gas": 0.05}, "gap_eV": {"r²SCAN+rVV10": 4.66, "HSE06-D3(BJ)": 4.99}, "dipole_e_Å": -0.99}, {"state": "saddle 1", "is": "a saddle", "energy_eV": 1.81, "lengths_Å": {"H165–O133": 1.02, "Si85–S155": 2.78, "S155–H165": 1.95, "Si85–O133": 1.85}, "angles_deg": {"S155–H165–O133": 135, "Si85–O133–H165": 98, "H165–S155–Si85": 53, "O133–Si85–S155": 70}, "imaginary_wavenumber_per_cm": 126, "bonded_neighbours_Å": {"Si85": "N99 1.73, N94 1.75, N79 1.77, O133 1.85", "O133": "H165 1.02, H136 1.08, Si85 1.85", "S155": "C154 1.84", "H165": "O133 1.02"}, "bader_charges_e": {"Si85": 3.08, "O133": -1.39, "S155": -0.56, "H165": 0.59}, "gap_eV": {"r²SCAN+rVV10": 4.08, "HSE06-D3(BJ)": 4.32}, "dipole_e_Å": -1.16}, {"state": "intermediate 1", "is": "a minimum", "energy_eV": 1.35, "lengths_Å": {"H165–O133": 0.96, "Si85–S155": 2.19, "S155–H165": 2.85, "Si85–O133": 2.06}}, {"state": "saddle 2", "is": "a saddle", "energy_eV": 1.38, "lengths_Å": {"H165–O133": 0.96, "Si85–S155": 2.19, "S155–H165": 2.77, "Si85–O133": 2.39}, "angles_deg": {"S155–H165–O133": 92, "Si85–O133–H165": 106, "H165–S155–Si85": 68, "O133–Si85–S155": 81}, "imaginary_wavenumber_per_cm": 105, "bonded_neighbours_Å": {"Si85": "N99 1.73, N94 1.76, N79 1.77, S155 2.19", "O133": "H165 0.96, H136 0.99", "S155": "C154 1.84, Si85 2.19", "H165": "O133 0.96"}, "bader_charges_e": {"Si85": 3.07, "O133": -1.23, "S155": -0.74, "H165": 0.58}, "gap_eV": {"r²SCAN+rVV10": 4.68, "HSE06-D3(BJ)": 5.06}, "dipole_e_Å": -0.84}, {"state": "the path's end", "is": "a minimum", "energy_eV": 0.31, "lengths_Å": {"H165–O133": 0.96, "Si85–S155": 2.21, "S155–H165": 3.51, "Si85–O133": 4.19}, "bonded_neighbours_Å": {"Si85": "N99 1.70, N94 1.72, N79 1.73, S155 2.21", "O133": "H165 0.96, H136 0.99", "S155": "C154 1.84, Si85 2.21", "H165": "O133 0.96"}, "bader_charges_e": {"Si85": 3.1, "O133": -1.2, "S155": -0.77, "H165": 0.59}, "gap_eV": {"r²SCAN+rVV10": 4.55, "HSE06-D3(BJ)": 5.06}, "dipole_e_Å": -0.45}, {"state": "the surface after the step", "is": "a minimum", "lengths_Å": {"Si85–S155": 2.14}, "bonded_neighbours_Å": {"Si85": "N99 1.71, N94 1.73, N79 1.75, S155 2.14", "S155": "C154 1.83, Si85 2.14"}, "bader_charges_e": {"Si85": 3.1, "S155": -0.77}, "gap_eV": {"r²SCAN+rVV10": 4.59, "HSE06-D3(BJ)": 4.92}, "band_edges_from_the_vacuum_eV": {"r²SCAN+rVV10": {"highest_filled": -6.13, "lowest_empty": -1.54}, "HSE06-D3(BJ)": {"highest_filled": -6.71, "lowest_empty": -1.79}}, "dipole_e_Å": -0.88}, {"state": "the leaving gas", "is": "a molecule of H₂O", "lengths_Å": {"H165–O133": 0.96}, "bonded_neighbours_Å": {"O133": "H136 0.96, H165 0.96", "H165": "O133 0.96"}, "bader_charges_e": {"O133": -1.13, "H165": 0.57}, "homo_lumo_gap_eV": {"r²SCAN+rVV10": 7.22, "HSE06-D3(BJ)": 7.97}}, {"state": "the settled product", "bonded_neighbours_Å": {"Si85": "N99 1.72, N94 1.73, N79 1.74, S155 2.15", "S155": "C154 1.84, Si85 2.15"}, "bader_charges_e": {"Si85": 3.11, "S155": -0.79}, "gap_eV": {"r²SCAN+rVV10": 4.69, "HSE06-D3(BJ)": 5.07}, "dipole_e_Å": -0.86}], "vibrations_at_its_top": {"method": "r²SCAN+rVV10, harmonic, with imaginary wavenumbers written as negative", "moving_atoms": "C4H12NOSSi", "zero_point_energy_less_the_reactants_eV": 0.02, "wavenumbers_per_cm": [3384, 3098, 3091, 3067, 3031, 3025, 3020, 3017, 2986, 2971, 2758, 1894, 1595, 1501, 1493, 1486, 1474, 1467, 1401, 1370, 1324, 1317, 1306, 1279, 1236, 1230, 1174, 1112, 1075, 1063, 1024, 996, 921, 905, 897, 805, 798, 743, 738, 726, 615, 574, 521, 504, 419, 398, 373, 337, 285, 257, 254, 197, 166, 156, 118, 101, 95, 50, 27, -140]}, "positions_Å": {"saddle 1": "N79 1.91 1.35 11.62; Si85 1.45 2.16 13.13; N94 2.17 3.76 13.16; N99 -0.20 2.61 12.92; O133 0.88 0.70 14.11; H136 1.41 -0.14 13.70; C151 6.55 -0.95 18.11; C152 5.60 -0.96 16.92; C153 4.76 0.30 16.83; C154 3.79 0.28 15.66; S155 2.96 1.90 15.45; H156 7.22 -0.09 18.07; H157 5.99 -0.89 19.05; H158 7.16 -1.85 18.15; H159 4.95 -1.84 16.96; H160 6.20 -1.05 16.00; H161 4.19 0.44 17.76; H162 5.41 1.17 16.74; H163 3.06 -0.53 15.80; H164 4.35 0.04 14.74; H165 1.35 0.92 14.98", "the surface after the step": "N79 1.95 1.38 11.59; Si85 1.50 2.22 13.06; N94 2.20 3.80 13.14; N99 -0.19 2.46 12.95; C151 5.77 2.75 17.77; C152 5.02 1.56 17.18; C153 3.78 2.00 16.40; C154 3.14 0.84 15.66; S155 1.50 1.20 14.94; H156 6.12 3.42 16.98; H157 5.13 3.33 18.44; H158 6.64 2.43 18.34; H159 4.71 0.88 17.98; H160 5.69 1.00 16.53; H161 3.04 2.43 17.08; H162 4.05 2.80 15.71; H163 2.94 0.01 16.35; H164 3.82 0.42 14.90"}}, {"sort": "scission of its S–H bond", "equation": "BuSH → SBu* + H*, by S–H scission, opening one of the face's Si–N bonds", "reacting_bonds": {"where_the_path's_search_began": "with the molecule's H brought to an N atom bonded to three Si, and its S to a Si atom bonded to three N and one O, across the bond between those", "bonds_to_form": ["H165–N94", "S155–Si85"], "bonds_to_break": ["S155–H165", "N94–Si85"]}, "outcome": "One saddle was found on the path. Another proposed path has a saddle 0.13 eV lower in r²SCAN+rVV10, but was passed over, as its product was poorer or its other stages higher or not found.", "doubts": ["Some of these results are doubtful; see the notes after them."], "values": [{"quantity": "barrier, from the bound molecule to the highest saddle", "eV": {"r²SCAN+rVV10": 2.44, "HSE06-D3(BJ)": 2.47, "optB88-vdW": 2.41, "rev-vdW-DF2": 2.33, "ωB97M-V": 2.53}, "agreement": "The slab's 5 methods with dispersion span 0.20 eV, or 8% of r²SCAN+rVV10's value."}, {"quantity": "energy of the highest saddle, from the reactants apart", "eV": {"r²SCAN+rVV10": 1.82, "HSE06-D3(BJ)": 1.82, "optB88-vdW": 1.7, "rev-vdW-DF2": 1.79, "ωB97M-V": 1.89}, "agreement": "The slab's 5 methods with dispersion agree on the sign, and span 0.19 eV, or 10% of r²SCAN+rVV10's value."}, {"quantity": "reaction energy with all the products on the surface, from the reactants apart", "eV": {"r²SCAN+rVV10": 1.03, "HSE06-D3(BJ)": 0.96, "optB88-vdW": 1.02, "rev-vdW-DF2": 1.12, "ωB97M-V": 1.06}, "agreement": "The slab's 5 methods with dispersion agree on the sign, and span 0.16 eV, or 16% of r²SCAN+rVV10's value."}], "states": [{"state": "the saddle", "is": "a saddle", "energy_eV": 1.82, "lengths_Å": {"H165–N94": 1.03, "S155–Si85": 2.99, "S155–H165": 2.68, "N94–Si85": 1.93}, "angles_deg": {"S155–H165–N94": 108, "Si85–N94–H165": 101, "H165–S155–Si85": 49, "N94–Si85–S155": 77}, "imaginary_wavenumber_per_cm": 109, "bonded_neighbours_Å": {"Si85": "O133 1.66, N99 1.71, N79 1.75, N94 1.93", "N94": "H165 1.03, Si88 1.85, Si91 1.85, Si85 1.93", "S155": "C154 1.83", "H165": "N94 1.03"}, "bader_charges_e": {"Si85": 3.13, "N94": -2.04, "S155": -0.64, "H165": 0.44, "sum over the atoms from the gas": -0.18}, "gap_eV": {"r²SCAN+rVV10": 3.77, "HSE06-D3(BJ)": 3.99}, "dipole_e_Å": -1.06}, {"state": "the path's end", "is": "a minimum", "energy_eV": 1.03, "lengths_Å": {"H165–N94": 1.02, "S155–Si85": 2.18, "S155–H165": 2.24, "N94–Si85": 2.75}, "bonded_neighbours_Å": {"Si85": "O133 1.65, N99 1.70, N79 1.75, S155 2.18", "N94": "H165 1.02, Si91 1.72, Si88 1.72", "S155": "C154 1.83, Si85 2.18", "H165": "N94 1.02"}, "bader_charges_e": {"Si85": 3.12, "N94": -1.99, "S155": -0.78, "H165": 0.41, "sum over the atoms from the gas": -0.26}, "gap_eV": {"r²SCAN+rVV10": 4.69, "HSE06-D3(BJ)": 5.08}, "dipole_e_Å": -0.78}], "notes_on_the_results": {"doubts": ["The path's start lies 0.72 eV above the reactants apart. No path up to it was converged, so a higher saddle may lie there.", "At the path's start S155–H165 parted already. No saddle was located for that, and one may lie higher."]}}], "rates": {"about": "Rates are by transition-state theory, from each named method's energies on r²SCAN+rVV10's structures, with a value for each temperature. The spread is the range of the methods' logarithms. rev-vdW-DF2 and optB88-vdW are close kin, so their agreement shows little. Gases are ideal, with their translation, rigid rotation, symmetry number and spin. Calculated vibrations are r²SCAN+rVV10's harmonic ones, of the whole molecule and of the surface's light atoms that it engages. A small imaginary one counts as real, and any under 50 cm⁻¹ is raised to that. Estimated vibrations come from a rule of ours, which turns a gas's rigid motions into soft vibrations and is fitted to calculated ones, so their prefactors are only typical ones. On 919 calculated states, most of them outside that fit, it misses the free energy's thermal part by 12% on average (about 13-fold in a rate at 280 °C), and by far more with bulky ligands, so it's shifted to match a like calculated state where there is one. Every site is taken to cover 0.2 nm², to match the calculated one, to ignore its neighbours and to trap each molecule that strikes it while it's empty. Desorption follows from that by detailed balance. “At once” marks a constant over kT/h, about 10¹³ s⁻¹, where this theory fails and no spread is given. A reaction's rate is how fast an unreacted site is converted for good, if that were its only reaction. A product can fall back until its by-product leaves, or until a further step uses it up, which is assumed to take a second. Only the time that a site spends unreacted is counted, so a rate can exceed that step's. The rate includes the wait for a molecule, so it can't exceed the collisions, and methods that all reach that limit may still differ on the barrier. Tunnelling, other conformers and a weakly bound molecule's free gliding are left out, so the spread isn't the whole error. These are single steps on an ideal face, and not rates of growth.", "celsius": [150, 250, 350, 450], "gas_pressure_Pa": 10, "log10_collisions_with_a_site_per_second": [4.4, 4.4, 4.3, 4.3], "the_whole_molecule": {"vibrations": "calculated", "entropy_of_adsorption_J_per_mol_K_at_250_C_and_1_bar": -170, "desorption": {"log10_prefactor_per_second_at_250_C": 17.0, "arrhenius_activation_energy_eV_at_250_C": {"r²SCAN+rVV10": 0.51, "rev-vdW-DF2": 0.43, "optB88-vdW": 0.6, "HSE06-D3(BJ)": 0.53, "ωB97M-V": 0.53}, "log10_rate_constant_per_second": {"r²SCAN+rVV10": [11.0, 12.1, 12.9, "at once"], "rev-vdW-DF2": [11.9, 12.9, "at once", "at once"], "optB88-vdW": [9.9, 11.2, 12.2, 12.8], "HSE06-D3(BJ)": [10.7, 11.9, 12.7, "at once"], "ωB97M-V": [10.6, 11.9, 12.7, "at once"], "spread": [2.0, 1.7, null, null]}}, "log10_share_of_sites_taken_if_it_did_not_react": {"r²SCAN+rVV10": [-6.5, -7.8, -8.6, -9.1], "rev-vdW-DF2": [-7.5, -8.5, -9.2, -9.7], "optB88-vdW": [-5.4, -6.9, -7.8, -8.5], "HSE06-D3(BJ)": [-6.3, -7.6, -8.4, -9.0], "ωB97M-V": [-6.2, -7.5, -8.3, -8.9], "spread": [2.1, 1.6, 1.4, 1.2]}}, "reactions": [{"equation": "OH* + BuSH → SBu* + H₂O", "vibrations": "calculated", "over_its_transition_state_from_the_bound_molecule": {"log10_prefactor_per_second_at_250_C": 11.1, "arrhenius_activation_energy_eV_at_250_C": {"r²SCAN+rVV10": 2.38, "rev-vdW-DF2": 2.26, "optB88-vdW": 2.37, "HSE06-D3(BJ)": 2.37, "ωB97M-V": 2.58}, "log10_rate_constant_per_second": {"r²SCAN+rVV10": [-17.2, -11.8, -8.1, -5.5], "rev-vdW-DF2": [-15.8, -10.7, -7.2, -4.7], "optB88-vdW": [-17.1, -11.7, -8.0, -5.4], "HSE06-D3(BJ)": [-17.1, -11.7, -8.0, -5.4], "ωB97M-V": [-19.7, -13.8, -9.8, -6.9], "spread": [3.9, 3.1, 2.6, 2.2]}}, "log10_reverse_rate_constant_per_second": {"r²SCAN+rVV10": [-5.2, -2.0, 0.2, 1.8], "rev-vdW-DF2": [-4.5, -1.4, 0.6, 2.1], "optB88-vdW": [-5.4, -2.2, 0.0, 1.6], "HSE06-D3(BJ)": [-6.4, -2.9, -0.6, 1.1], "ωB97M-V": [-7.3, -3.7, -1.3, 0.5], "spread": [2.8, 2.3, 1.9, 1.6]}, "desorption_of_its_by_product": {"log10_prefactor_per_second_at_250_C": 16.1, "arrhenius_activation_energy_eV_at_250_C": {"r²SCAN+rVV10": 0.4, "rev-vdW-DF2": 0.34, "optB88-vdW": 0.39, "HSE06-D3(BJ)": 0.34, "ωB97M-V": 0.33}, "log10_rate_constant_per_second": {"r²SCAN+rVV10": [11.3, 12.2, 12.8, "at once"], "rev-vdW-DF2": [12.0, 12.8, "at once", "at once"], "optB88-vdW": [11.4, 12.3, 12.9, "at once"], "HSE06-D3(BJ)": [12.0, 12.8, "at once", "at once"], "ωB97M-V": [12.1, 12.9, "at once", "at once"], "spread": [0.8, 0.7, null, null]}}, "log10_chance_that_a_colliding_molecule_reacts_before_it_leaves": {"r²SCAN+rVV10": [-28.2, -24.0, -21.1, -18.9], "rev-vdW-DF2": [-27.7, -23.6, -20.7, -18.6], "optB88-vdW": [-26.9, -22.9, -20.2, -18.2], "HSE06-D3(BJ)": [-27.8, -23.6, -20.8, -18.7], "ωB97M-V": [-30.3, -25.7, -22.5, -20.2], "spread": [3.4, 2.8, 2.3, 2.0]}, "log10_rate_per_site_per_second_if_it_were_the_only_reaction": {"r²SCAN+rVV10": [-23.8, -19.6, -16.7, -14.6], "rev-vdW-DF2": [-23.3, -19.2, -16.4, -14.3], "optB88-vdW": [-22.5, -18.5, -15.8, -13.9], "HSE06-D3(BJ)": [-23.4, -19.3, -16.4, -14.4], "ωB97M-V": [-25.9, -21.3, -18.1, -15.8], "spread": [3.4, 2.8, 2.3, 1.9]}}, {"equation": "BuSH → SBu* + H*, by S–H scission, opening one of the face's Si–N bonds", "note": "By r²SCAN+rVV10 at 150 °C its product mostly falls back, so its rate rests on the assumed further step, and would be higher if that is quicker.", "vibrations": "calculated and estimated", "over_its_transition_state_from_the_bound_molecule": {"log10_prefactor_per_second_at_250_C": 11.1, "log10_rate_constant_per_second": {"r²SCAN+rVV10": [-17.4, -11.9, -8.2, -5.6], "rev-vdW-DF2": [-16.1, -10.9, -7.4, -4.8], "optB88-vdW": [-17.0, -11.7, -8.0, -5.4], "HSE06-D3(BJ)": [-17.7, -12.2, -8.5, -5.8], "ωB97M-V": [-18.5, -12.9, -9.0, -6.2], "spread": [2.4, 2.0, 1.6, 1.4]}}, "log10_rate_per_site_per_second_if_it_were_the_only_reaction": {"r²SCAN+rVV10": [-27.1, -24.8, -23.2, -22.0], "rev-vdW-DF2": [-28.3, -25.7, -24.0, -22.7], "optB88-vdW": [-27.0, -24.7, -23.1, -22.0], "HSE06-D3(BJ)": [-26.3, -24.1, -22.6, -21.6], "ωB97M-V": [-27.5, -25.1, -23.4, -22.2], "spread": [2.0, 1.6, 1.4, 1.1]}}]}, "notes_on_the_results": {"doubts": ["The crystal's own narrow channels run straight through the slab, to its held back. Its lowest empty level lies at its back."]}, "run_times": ["placing of the adsorbate's starts, by geometry alone: 5 s on 4 vCPUs (AMD EPYC).", "relaxations with a learned potential, and not DFT, 2 runs (165 atoms): 2 to 41 s each on one shared H100.", "anneals by molecular dynamics, and relaxations with a learned potential, and not DFT, 3 runs (162 to 165 atoms): 26 to 89 s each on one shared H100.", "search for poses with the learned potential PET-MAD-S 1.6.0 and D3 (165 atoms): 2,315 s on 16 vCPUs (AMD EPYC).", "r²SCAN+rVV10 relaxation, with the learned potential PET-MAD choosing the steps, 14 runs (150 to 165 atoms): 42 to 143 s each on 16 vCPUs (AMD EPYC).", "r²SCAN+rVV10 single point, with a search for lower electronic states, 16 runs (150 to 165 atoms): 46 to 126 s each on 16 vCPUs (AMD EPYC, Intel Xeon).", "r²SCAN+rVV10 relaxation of a molecule in the DFT code, with the learned potential PET-MAD choosing the steps, 2 runs (3 to 15 atoms): 22 to 25 s each on 8 vCPUs (AMD EPYC).", "r²SCAN+rVV10 single point of a molecule in the DFT code, with a search for lower electronic states, 2 runs (3 to 15 atoms): 21 to 36 s each on 8 vCPUs (AMD EPYC).", "search for the step's paths with the learned potential PET-MAD and D3(BJ), 2 runs (165 atoms): 6,062 to 12,320 s each on 16 vCPUs (AMD EPYC).", "first guesses at the step's saddles with the learned potential PET-MAD and D3(BJ), 2 runs (165 atoms): 588 to 844 s each on 16 vCPUs (AMD EPYC).", "searches for saddles and their ends with a learned potential, and not DFT, 6 runs (165 atoms): 35 to 396 s each on one shared H100.", "turning groups about their bonds, with no energies, 2 runs: 2 to 3 s each on 4 vCPUs (AMD EPYC).", "checks of the proposed structures with the learned potential PET-MAD and D3(BJ), 2 runs (165 atoms): 159 to 203 s each on 8 vCPUs (AMD EPYC).", "r²SCAN+rVV10 search for saddles and their ends in the DFT code, with the learned potential PET-MAD choosing the steps, 2 runs (165 atoms): 1,115 to 2,392 s each on 16 vCPUs (AMD EPYC).", "rev-vdW-DF2 single point, with a search for lower electronic states, 3 runs (150 to 165 atoms): 41 to 83 s each on 16 vCPUs (AMD EPYC).", "optB88-vdW single point, with a search for lower electronic states, 3 runs (150 to 165 atoms): 40 to 74 s each on 16 vCPUs (AMD EPYC).", "HSE06-D3(BJ) single point, with a search for lower electronic states, 3 runs (150 to 165 atoms): 17 to 20 s each on one H200.", "ωB97M-V single point, with a search for lower electronic states, 2 runs (150 to 162 atoms): 26 to 39 s each on one H200.", "rev-vdW-DF2 single point of a molecule in the DFT code, with a search for lower electronic states, 2 runs (3 to 15 atoms): 18 to 19 s each on 8 vCPUs (AMD EPYC).", "optB88-vdW single point of a molecule in the DFT code, with a search for lower electronic states, 2 runs (3 to 15 atoms): 18 s each on 8 vCPUs (AMD EPYC).", "HSE06-D3(BJ) single point of a molecule in the DFT code, with a search for lower electronic states, 2 runs (3 to 15 atoms): 19 to 21 s each on 8 vCPUs (AMD EPYC).", "ωB97M-V single point of a molecule in the DFT code, with a search for lower electronic states, 2 runs (3 to 15 atoms): 48 to 61 s each on 8 vCPUs (AMD EPYC).", "rev-vdW-DF2 single points on 5 structures in the DFT code, with a search for lower electronic states (165 atoms): 363 s on 16 vCPUs (AMD EPYC).", "optB88-vdW single points on 5 structures in the DFT code, with a search for lower electronic states (165 atoms): 328 s on 16 vCPUs (AMD EPYC).", "HSE06-D3(BJ) single points on 5 structures in the DFT code, with a search for lower electronic states (165 atoms): 80 s on one H200.", "ωB97M-V single points on 5 structures in the DFT code, with a search for lower electronic states (165 atoms): 177 s on one H100.", "rev-vdW-DF2 single points on 3 structures in the DFT code, with a search for lower electronic states (165 atoms): 176 s on 16 vCPUs (AMD EPYC).", "optB88-vdW single points on 3 structures in the DFT code, with a search for lower electronic states (165 atoms): 208 s on 16 vCPUs (AMD EPYC).", "HSE06-D3(BJ) single points on 3 structures in the DFT code, with a search for lower electronic states (165 atoms): 61 s on one H200.", "ωB97M-V single points on 3 structures in the DFT code, with a search for lower electronic states (165 atoms): 116 s on one H100.", "r²SCAN+rVV10 force constants by finite differences in the DFT code, 11 runs (150 to 165 atoms): 280 to 1,052 s each on 16 vCPUs (AMD EPYC).", "r²SCAN+rVV10 force constants by finite differences in the DFT code, 2 runs (3 to 15 atoms): 82 to 478 s each on 8 vCPUs (AMD EPYC).", "ωB97M-V single point, with a search for lower electronic states (165 atoms): 37 s on one H100.", "single points of a molecule or a capped cluster in HSE06-D3(BJ), ωB97M-V, r²SCAN+rVV10, in a triple-zeta basis, in the DFT code, 8 runs (3 to 27 atoms): 5 to 30 s each on 8 vCPUs (AMD EPYC).", "CCSD(T) of a molecule or a capped cluster in a triple-zeta basis, with MP2 in a quadruple-zeta one, in the DFT code, 3 runs (3 to 15 atoms): 7 to 68 s each on 8 vCPUs (AMD EPYC).", "CCSD(T) of a molecule or a capped cluster in a triple-zeta basis, with MP2 in a quadruple-zeta one, in the DFT code, 4 runs (27 atoms): 76 to 98 s each on 32 vCPUs (AMD EPYC, Intel Xeon).", "CCSD(T) of a molecule or a capped cluster in a triple-zeta basis, with MP2 in a quadruple-zeta one, in the DFT code (24 atoms): 151 s on 16 vCPUs (AMD EPYC)."]}